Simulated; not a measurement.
{"film": "Ir", "face": "Ir(111)", "precursor": "Ir(C2H4)2(acac)", "co_reactants": ["SiH4"], "abbreviations": {"Hacac": "acetylacetone (enol), C5H8O2", "acac": "acetylacetonate, C5H7O2"}, "about": "A calculated cycle of thermal atomic layer deposition (ALD), in growth on one face of the film itself, so it says nothing of nucleation on another material. Its values are calculated, and use a measurement only where they say so. The precursor and the process may never have been tried, and volatility wasn't calculated. * marks an adsorbed species, (g) a gas and (s) a solid. Formulas show which atoms are joined, and no multiple bonds.", "caveat": "In rev-vdW-DF2's tests of this slab with Cl, CO and an adatom, a finer k-mesh than the energies' moved an energy of adsorption by up to 0.02 eV (1.0%), a wider cell (where the site was the same) by 0.05 eV (2.3%), and more held layers by 0.06 eV (2.9%), where the percentages are of those energies' mean size.", "series": ["Thermal ALD on Ir(111) with SiH4, in which the metal's precursor changes", "Thermal ALD on Ir(111) from Ir(C2H4)2(acac), in which the co-reactant changes", "Thermal ALD from Ir(C2H4)2(acac) and SiH4, in which the film or its face changes"], "conditions": "Ir(C2H4)2(acac) at 10 Pa for 2 s, then SiH4 at 100 Pa for 10 s, each followed by 5 s in vacuum.", "method": {"slab": "The slab was cut from the crystal at rev-vdW-DF2's lattice (a = 3.859 Å), and is 11.1 Å thick, with its lowest 67% of atoms held.", "dft": "Plane-wave PAW DFT in our DFT code. Each adsorbed fragment and each step was calculated alone on a slab about 11 to 14 Å wide. Learned potentials proposed poses and paths, and rev-vdW-DF2 gave the structures and the adsorbates' harmonic vibrations. r²SCAN+rVV10, optB88-vdW and RPBE are single points on those. optB88-vdW is close kin to rev-vdW-DF2, so their agreement shows little. RPBE has no dispersion, and can leave a molecule unbound on those structures, which acts as a false barrier to its landing, so its kinetics means little for bulky precursors.", "network": "The steps were listed by rule: the loss of each ligand, the scissions of small fragments, chosen transfers of H and of ligands, and the ways to volatile products. A step outside that list may be faster. A metal complex or silane that any of our cycles doses is taken only in the pose in which it lands, even where a step makes it on the face. Some have a form that is lower by 0.2 to about 2 eV, so such a step can be far too slow. A larger ligand breaks down only by the one or two routes that a rough search with the learned potential PET-MAD found easiest, and takes H in one order. That choice matters: for one Ru precursor, adding other cycles' carbon fragments cut the growth 7 to 600 times, and the precursor's own deposition thousands of times.", "rates": "Harmonic transition-state theory, on the adsorbates' own modes less a saddle's lowest, with those under 50 cm⁻¹ raised to that, and ideal gases with their full entropy. There's no tunnelling, and equivalent paths count once. Diffusion and a molecule's landing in its adsorbed state are assumed to have no barrier. An atom joins or leaves a solid, with no barrier, as a bare adatom. On a flat face a lone one usually lies well above the solid, so the last ligand may leave more easily at a real step or island. A metal atom can also do so with one of the face's O, as at a kink, and in a further run with one halogen. Either can give etching, which may or may not be real. Where DFT's layers of a compound film's own elements, or of Al or Zn, gather into islands, atoms also pass straight between those and the solids, which can speed etching as well as growth, though a step's values are a lone adatom's. Other atoms first have to leave theirs.", "simulation": "Our own mean-field rate equations, with 15 sites a nm² and nothing fitted to measurements, ran from the clean face for up to 100 cycles. Residues can go on building up for thousands, so even a growth that isn't marked as still changing may later fall, or stop. By-products never return, one with a metal, Si or B but no C or H leaves no faster than its vapour pressure in that functional allows (where it isn't also a reactant, and the calculated solids and 100 Pa of O2 can make it up; RPBE's is often many powers of ten above the others', and can give false etching), and the face keeps its structure. In a cycle, residues stay on top and block the face, and a solid that their chemical potentials favour is only noted. The precursor was also run by itself, on the steps that all its cycles on this face share, and once more with its metal's carbides, nitrides, oxides and phosphides free to grow and one atomic layer of the film within reach. Any carbon of its own can also become graphite, with no barrier, in a third such run, and in no other. In those three its own O, and its N except on a nitride, are crowded as its other fragments are. No other solid has a surface of its own, so the model can miss the growth of an oxide that ends a real window. The cycles ended sooner only where they repeated exactly, or were very slow to integrate. Any others are marked as still changing if their deposit varied by over 5% plus 0.005 atoms a nm² in the last 30, unless they swing. A swing's mean can depend on the time steps. Si or B that nothing takes up stays adsorbed, so its dose limits itself by assumption. Bare foreign adatoms that are under 1e-20 a site name no solid, unless the face also holds islands of them, or bare carbon chains.", "crowding": "A fragment's binding weakens as in DFT's layers of it, or of one with the same two or more atoms other than H, and steeply beyond the densest, which a small cell can make too sharp for a large ligand. Any other, and NH3, is raised by the layer's spreading pressure times its van der Waals footprint, and if it's volatile by at most its binding. Any attraction in DFT's layers is left out, unless single atoms gather into islands. A gas with a calculated vapour pressure counts as volatile above 1e-4 Pa, a sharp switch that can itself start or stop the growth. Only this cycle's own layers lend their curves, so another cycle on this face may crowd the same fragment differently. A molecule that may lie on top of the layer takes almost no room, so one that evaporates slowly can pile up past a layer. A metal complex's saddle is raised as its reactants are, and any other by the mean of its two sides. There are no hydrogen bonds between unlike species, so NH3 and H2O are hindered too much. In 5678 of our rev-vdW-DF2 calculations of a fragment or a saddle in a layer of another, made after this rule was chosen, the mean rise was 0.52 eV, and 0.80 eV by this rule, whose mean error was 0.50 eV (77% of the rises' mean size). 40% of those layers were of O, CO, Cl or F, and 75% on pure metals. A full layer can jam, since a step's products need their whole size in it, which can give a false lack of growth. Growth can be very sensitive to those sizes: making one residue 7% smaller cut one cycle's a hundredfold, and giving fragments that differ only in H their own sizes, in place of one, moved some onsets by over 200 K, in several functionals alike. The model also assumes that H crowds only H, that bare metal atoms crowd only each other, that a co-reactant's own O, N, halogen, Si, B, Al or Zn species crowd only each other (but for O beside a halide or oxide precursor), and that all the rest crowd each other. In DFT's layers those groups do crowd each other. The assumption stands in for a real layer's defects and for reactions on top of it, so the groups' amounts can add up to more than a real face holds. One further run has a single group. Where a layer was calculated in two cells, and its lone fragment binds more strongly in the wider one than in the narrower, that gain is left out, as is any smaller repulsion."}, "checks_against_measurements": ["This model missed our pass mark against published processes (70% of each outcome right, and temperatures within 50 K, better than guessing their median and 75% in order). So did an earlier version, whose cases guided its changes. It ran at its own doses, on flat faces, and is fitted to no case, but wasn't built blind to any. Growth counted, self-limited or not, at any temperature that the paper tried, unless one foreign solid stayed favoured. The figures are rev-vdW-DF2's. Its new cases are too few for a pass. Of 6 processes that grew the metal, it grew it in 3, but all of those are just old cases with one more dose. In 6 that grew an oxide or a nitride, it grew no metal, but nothing else either. For 7 precursors, its temperatures of decomposition were a mean 219 K from the published ones (42% of the absolute temperature; +162 K with its sign), or 120 K (23%; +40 K) if their carbon can become graphite, against 85 K for guessing their median. Many of the published ones are only upper bounds, and one is disputed. On the old cases, which are no test of the changes, it grew the metal in 19 of the 24 that did (RPBE in 4, and rev-vdW-DF2 in 2 if every adsorbate crowds every other), and wrongly in 3 of the 11 that didn't. It was off by 78 K (16%; +58 K) in 18 lowest reported temperatures of growth, against 47 K for guessing, and by 267 K (50%; +255 K) in 8 of decomposition, or 126 K (24%; +37 K) with graphite, against 86 K. Temperatures outside 50 to 650 °C count as those ends, and without graphite 9 of the 15 precursors didn't decompose below 650 °C. Most of the processes that grew the metal burn the ligands of Ru, Rh or Ir, and none confirms the model's growth from a chloride, or of a silicide or an aluminide.", "Against the tabulated enthalpies of 26 whole reactions of 12 precursors (halides, carbonyls and RuO₄), for each molecule of precursor, the mean absolute error was 1.57 eV (47% of the mean size) in rev-vdW-DF2, 1.59 (47%) in r²SCAN+rVV10, 1.94 (57%) in optB88-vdW and 1.76 (52%) in RPBE. Every one was too far uphill in every method, so the methods' spread doesn't show this error. VASP repeated three of them in all but RPBE, and was a further 0.05 to 0.36 eV uphill (2% to 13% of the error). In rev-vdW-DF2, 93 differences between them of over 0.3 eV (5.1 on average) were 15% off, and 95% had the right sign. So rev-vdW-DF2 missed our pass mark (0.5 eV and 15%). For 3 that burn two precursors' ligands, the mean absolute error was 5.53 eV (8.9% of the mean size) in rev-vdW-DF2, 4.46 (7.1%) in r²SCAN+rVV10, 5.67 (9.1%) in optB88-vdW and 4.88 (7.8%) in RPBE. So rev-vdW-DF2 missed our pass mark (the same).", "Against 15 barriers of small molecules on Ru, Rh, Ir and NiAl, derived from measurements (three are those of functionals that match molecular beams, one of them RPBE), the mean absolute error was 0.41 eV (46% of the mean size) in rev-vdW-DF2, 0.50 (55%) in r²SCAN+rVV10, 0.35 (39%) in optB88-vdW and 0.16 (18%) in RPBE. On average rev-vdW-DF2 put the 7 from the gas 0.56 eV (77%) too low, the 5 splittings on the surface 0.29 eV (31%) too low and the 3 recombinations 0.28 eV (22%) too high. In rev-vdW-DF2, 29 differences between them of over 0.2 eV (0.87 on average) were 58% off, and 86% had the right sign. So rev-vdW-DF2 missed our pass mark (0.2 eV and 25%, with differences under 50% off and 85% right in sign). RPBE met it. Trends between faces are barely tested. No measured case had a halogen, a precursor or a large ligand, or was on Mo or a silicide.", "Against 9 binding energies of H, O and small molecules on Ru, Rh and Ir, derived from measurements, the mean absolute error was 0.33 eV (29% of the mean size) in rev-vdW-DF2, 0.49 (43%) in r²SCAN+rVV10, 0.33 (29%) in optB88-vdW and 0.29 (25%) in RPBE. In rev-vdW-DF2, all of them were too strong. RPBE's error is mostly that of NH₃ and two alkanes, which it binds too weakly or not at all. In rev-vdW-DF2, 7 differences between them of over 0.2 eV (0.61 on average) were 25% off, and 100% had the right sign. So rev-vdW-DF2 missed our pass mark (0.2 eV and 25%, with differences under 50% off and 85% right in sign). Trends between faces are barely tested. No measured case had a halogen, a precursor or a large ligand, or was on Mo or a compound."], "this_network": {"fragments": 60, "steps": {"with a saddle": 78, "with no saddle on their lowest proposed path": 6, "with an estimated top": 5, "dropped, since a fragment of theirs falls apart by itself": 1}, "layers": 14}, "how_steps_are_given": "Each functional's list is the reaction energy and the barrier (electronic, in eV), and log10 of the rate constant per second at 200, 300 and 400 °C. All are for the bare face, and count from reactants that lie apart, so crowding changes them. A rate is the constant times each reactant's coverage, and a landing's is for one site at its dose's pressure. The bonds and the prefactor are rev-vdW-DF2's, and the prefactor goes with the electronic barrier at 300 °C. The lists of fastest steps rank only scissions, chosen transfers and desorption, and not additions or most other reverse steps, which may be faster.", "cycle": {"simulation": "rev-vdW-DF2's at 350 °C", "outcome": "unlimited growth, with solid Si favoured", "its last cycle's balance for each Ir atom, to two figures, without traces but with side reactions, which an endless supply of gas can make huge": "Ir(C2H4)2(acac)(g) → Ir(s) + 1.9 C2H4(g) + 1.6 C2H2(g) + 2 CO(g) + 2.1 H2(g)", "route": "One closed route along that cycle's net flows, for one unit of Ir. Others run beside it, so its net reaction needn't be the balance. On balance this route takes up no SiH4.", "net": {"reaction": "Ir(C2H4)2(acac)(g) → Ir(s) + 2 C2H4(g) + 3/2 C2H2(g) + 2 CO(g) + 2 H2(g)", "electronic energy, and free energy at 200, 300 and 400 °C with each gas at 1 bar, in eV": {"rev-vdW-DF2": [6.45, 1.0, 0.03, -0.94], "r²SCAN+rVV10": [7.11, 1.66, 0.69, -0.28], "optB88-vdW": [6.29, 0.84, -0.13, -1.09], "RPBE": [5.42, -0.04, -1.0, -1.97]}, "agreement": "The functionals disagree on the sign at 300 °C, where they differ by up to 1.69 eV, or 365% of its mean size.", "by_other_methods": {"about": "Enthalpy at 298 K, partly from measurement. The gases and the solid's free atoms are in each method, in Gaussians, with rev-vdW-DF2's vibrations. The atoms condense by their elements' measured enthalpies of sublimation (CRC Handbook, 2000), and a compound forms from its elements in rev-vdW-DF2. It has no spin–orbit coupling, whose lowering of a heavy atom would put deposition further downhill. No rate or simulation uses it. Against the tabulated enthalpies of 12 reductions of gaseous halides and oxides by H₂, the mean absolute error was 0.46 eV (20% of the mean size) in ωB97M-V, 0.55 (23%) in ωB97M(2) and 0.35 (15%) in CCSD(T). So ωB97M-V missed our pass mark (0.5 eV and 15%). On the 26 reactions by which the slabs' methods were checked, the mean absolute error was 0.72 eV (21% of the mean size) in ωB97M-V, 0.85 (25%) in ωB97M(2) and 0.32 (9.4%) in CCSD(T). On the 3 that burn ligands, the mean absolute error was 1.68 eV (2.7% of the mean size) in ωB97M-V, 1.68 (2.7%) in ωB97M(2) and 0.32 (2.1%) in CCSD(T) (on the 1 that gave a value). No scored case had Rh or Ir.", "enthalpy_at_25_°C_eV": {"CCSD(T)": 4.94, "ωB97M-V": 5.03, "ωB97M(2)": 5.62}}}, "doses": [{"dose": "Ir(C2H4)2(acac)", "sum": "Ir(C2H4)2(acac)(g) → Ir(s) + 2 C2H4(g) + 3/2 C2H2(g) + 2 CO(g) + 2 H2(g)", "steps": [{"step": "Ir(C2H4)2(acac)(g) → Ir(C2H4)2(acac)*", "rev-vdW-DF2": [-2.49, 0.0, 3.6, 3.6, 3.6], "r²SCAN+rVV10": [-3.06, 0.0, 3.6, 3.6, 3.6], "optB88-vdW": [-2.48, 0.0, 3.6, 3.6, 3.6], "RPBE": [0.33, 0.33, -7.3, -6.5, -6.0]}, {"step": "Ir(C2H4)2(acac)* → Ir(CH3C(O)CC(CH3)O)(C2H4)2* + H*", "rev-vdW-DF2": [-0.61, 0.67, 8.8, 9.7, 10.4], "r²SCAN+rVV10": [-0.7, 0.67, 8.8, 9.7, 10.4], "optB88-vdW": [-0.52, 0.78, 7.6, 8.8, 9.6], "RPBE": [-0.67, 0.61, 9.4, 10.3, 10.9], "bonds_at_the_saddle": "C–H 1.59 Å", "log10_prefactor": 15.6}, {"step": "Ir(CH3C(O)CC(CH3)O)(C2H4)2* → Ir(C2H4)2* + CH3C(O)CC(CH3)O*", "note": "Its lowest proposed path had no saddle. Any further barrier is the height of a pose on that path over the lowest one.", "rev-vdW-DF2": [-0.29, 0.11, 11.4, 11.6, 11.8], "r²SCAN+rVV10": [-0.39, 0.14, 11.2, 11.4, 11.6], "optB88-vdW": [-0.26, 0.06, 11.9, 12.0, 12.1], "RPBE": [-0.54, 0.1, 11.6, 11.7, 11.9], "log10_prefactor": 12.6}, {"step": "CH3C(O)CC(CH3)O* → CH3C(C)O* + CH3CO*", "rev-vdW-DF2": [-0.19, 0.73, 5.0, 6.3, 7.1], "r²SCAN+rVV10": [-0.17, 0.74, 4.9, 6.2, 7.1], "optB88-vdW": [-0.17, 0.83, 4.0, 5.4, 6.4], "RPBE": [-0.48, 0.88, 3.5, 5.0, 6.0], "bonds_at_the_saddle": "C–C 1.90 Å", "log10_prefactor": 12.7}, {"step": "Ir(C2H4)2* → Ir(C2H4)* + C2H4*", "rev-vdW-DF2": [-0.24, 0.26, 10.0, 10.4, 10.7], "r²SCAN+rVV10": [-0.21, 0.28, 9.7, 10.2, 10.5], "optB88-vdW": [-0.24, 0.27, 9.8, 10.3, 10.6], "RPBE": [-0.31, 0.32, 9.4, 9.9, 10.2], "bonds_at_the_saddle": "Ir–C 2.86 Å", "log10_prefactor": 12.7}, {"step": "CH3C(C)O* → CH3CO* + C*", "rev-vdW-DF2": [-0.16, 0.63, 5.1, 6.3, 7.0], "r²SCAN+rVV10": [-0.36, 0.52, 6.3, 7.2, 7.8], "optB88-vdW": [-0.11, 0.71, 4.3, 5.6, 6.5], "RPBE": [0.12, 0.95, 1.7, 3.4, 4.6], "bonds_at_the_saddle": "C–C 1.96 Å", "log10_prefactor": 11.8}, {"step": "Ir(C2H4)* → Ir* + C2H4*", "rev-vdW-DF2": [0.68, 1.09, 0.6, 2.5, 3.9], "r²SCAN+rVV10": [0.74, 1.11, 0.4, 2.4, 3.8], "optB88-vdW": [0.67, 1.12, 0.3, 2.3, 3.7], "RPBE": [1.04, 1.48, -3.6, -0.9, 1.0], "bonds_at_the_saddle": "Ir–C 2.36 Å", "log10_prefactor": 12.1}, {"step": "CH3CO* → CH2CO* + H*", "times": "2", "rev-vdW-DF2": [0.23, 0.95, 3.2, 4.7, 5.8], "r²SCAN+rVV10": [0.11, 0.88, 3.9, 5.4, 6.4], "optB88-vdW": [0.33, 1.08, 1.8, 3.5, 4.8], "RPBE": [0.49, 1.19, 0.6, 2.6, 4.0], "bonds_at_the_saddle": "C–H 1.48 Å", "log10_prefactor": 13.1}, {"step": "CH2CO* → CHCO* + H*", "times": "2", "rev-vdW-DF2": [-0.23, 0.38, 10.8, 11.3, 11.7], "r²SCAN+rVV10": [-0.17, 0.45, 10.1, 10.7, 11.2], "optB88-vdW": [-0.22, 0.42, 10.3, 10.9, 11.4], "RPBE": [-0.35, 0.26, 12.1, 12.4, 12.6], "bonds_at_the_saddle": "C–H 1.43 Å", "log10_prefactor": 14.7}, {"step": "CHCO* → CO* + CH*", "times": "2", "rev-vdW-DF2": [-1.31, 0.41, 9.4, 10.1, 10.6], "r²SCAN+rVV10": [-1.49, 0.37, 9.9, 10.5, 10.9], "optB88-vdW": [-1.3, 0.44, 9.2, 9.9, 10.4], "RPBE": [-1.37, 0.39, 9.6, 10.3, 10.8], "bonds_at_the_saddle": "C–C 1.66 Å", "log10_prefactor": 13.7}, {"step": "C2H4* → C2H4(g)", "times": "2", "rev-vdW-DF2": [1.39, 1.39, 2.7, 5.1, 6.8], "r²SCAN+rVV10": [1.6, 1.6, 0.4, 3.2, 5.2], "optB88-vdW": [1.35, 1.35, 3.1, 5.5, 7.1], "RPBE": [0.61, 0.61, 11.0, 12.0, 12.7], "log10_prefactor": 17.3}, {"step": "CO* → CO(g)", "times": "2", "rev-vdW-DF2": [2.18, 2.18, -6.5, -2.7, 0.0], "r²SCAN+rVV10": [2.43, 2.43, -9.2, -4.8, -1.8], "optB88-vdW": [2.13, 2.13, -6.0, -2.3, 0.4], "RPBE": [1.8, 1.8, -2.5, 0.7, 2.9], "log10_prefactor": 16.5}, {"step": "C* + H* → CH*", "rev-vdW-DF2": [-0.47, 0.63, 6.5, 7.6, 8.4], "r²SCAN+rVV10": [-0.37, 0.68, 6.0, 7.2, 8.1], "optB88-vdW": [-0.5, 0.66, 6.2, 7.3, 8.2], "RPBE": [-0.54, 0.62, 6.6, 7.7, 8.5], "bonds_at_the_saddle": "C–H 1.53 Å", "log10_prefactor": 13.2}, {"step": "2 CH* → C2H2*", "times": "3/2", "rev-vdW-DF2": [0.63, 1.26, -0.6, 1.8, 3.5], "r²SCAN+rVV10": [0.71, 1.31, -1.2, 1.3, 3.0], "optB88-vdW": [0.56, 1.23, -0.3, 2.0, 3.6], "RPBE": [0.58, 1.23, -0.3, 2.0, 3.6], "bonds_at_the_saddle": "C–C 2.33 Å", "log10_prefactor": 12.9}, {"step": "C2H2* → C2H2(g)", "times": "3/2", "rev-vdW-DF2": [3.06, 3.06, -14.7, -9.2, -5.3], "r²SCAN+rVV10": [3.38, 3.38, -18.1, -12.0, -7.7], "optB88-vdW": [2.89, 2.89, -13.0, -7.7, -4.0], "RPBE": [2.31, 2.31, -6.8, -2.6, 0.3], "log10_prefactor": 17.7}, {"step": "2 H* → H2*", "times": "2", "rev-vdW-DF2": [0.96, 1.01, 4.0, 6.0, 7.3], "r²SCAN+rVV10": [1.18, 1.19, 2.2, 4.4, 6.0], "optB88-vdW": [0.88, 0.95, 4.7, 6.5, 7.8], "RPBE": [0.77, 0.93, 4.9, 6.7, 7.9], "bonds_at_the_saddle": "H–H 0.76 Å", "log10_prefactor": 14.9}, {"step": "H2* → H2(g)", "times": "2", "rev-vdW-DF2": [0.05, 0.05, 11.1, 11.0, 11.0], "r²SCAN+rVV10": [0.06, 0.06, 11.0, 10.9, 10.9], "optB88-vdW": [0.06, 0.06, 11.0, 10.9, 10.9], "RPBE": [-0.02, 0.0, 11.8, 11.6, 11.5], "log10_prefactor": 11.4}, {"step": "Ir* → Ir(s)", "reaction_energy_eV": {"rev-vdW-DF2": -1.83, "r²SCAN+rVV10": -1.93, "optB88-vdW": -1.73, "RPBE": -1.72}}]}]}, "competing_reactions": {"fastest_steps_of_each_reactant_and_ligand": {"Ir(C2H4)2(acac)*": [{"step": "Ir(C2H4)2(acac)* + H* → Ir(C2H4)2* + Hacac*", "note": "Its top isn't a converged saddle, but is held where a learned potential's was.", "rev-vdW-DF2": [-0.41, 0.37, 10.7, 11.3, 11.7], "r²SCAN+rVV10": [-0.48, 0.55, 8.8, 9.7, 10.4], "optB88-vdW": [-0.3, 0.38, 10.6, 11.2, 11.6], "RPBE": [-0.61, 0.12, 13.0, 13.1, 13.1], "log10_prefactor": 14.6}, {"step": "Ir(C2H4)2(acac)* → Ir(CH3C(O)CC(CH3)O)(C2H4)2* + H*", "values": "as above"}, {"step": "Ir(C2H4)2(acac)* → Ir(C2H4)2* + acac*", "note": "Its top is the highest of several saddles.", "rev-vdW-DF2": [-0.51, 0.44, 8.9, 9.6, 10.2], "r²SCAN+rVV10": [-0.61, 0.47, 8.6, 9.4, 10.0], "optB88-vdW": [-0.42, 0.46, 8.7, 9.5, 10.1], "RPBE": [-0.75, 0.32, 10.2, 10.7, 11.1], "bonds_at_the_saddle": "Ir–O 2.61 Å", "log10_prefactor": 13.5}, {"step": "Ir(C2H4)2(acac)* → Ir(C2H4)2(acac)(g)", "rev-vdW-DF2": [2.49, 2.49, -6.1, -1.5, 1.6], "r²SCAN+rVV10": [3.06, 3.06, -12.2, -6.6, -2.6], "optB88-vdW": [2.48, 2.48, -6.0, -1.5, 1.7], "RPBE": [-0.33, 0.0, 13.0, 13.1, 13.1], "log10_prefactor": 20.3}], "C2H4*": [{"step": "C2H4* → CH2CH* + H*", "rev-vdW-DF2": [-0.17, 0.28, 10.9, 11.2, 11.4], "r²SCAN+rVV10": [-0.25, 0.2, 11.7, 11.8, 12.0], "optB88-vdW": [-0.08, 0.4, 9.6, 10.1, 10.5], "RPBE": [-0.06, 0.39, 9.7, 10.2, 10.6], "bonds_at_the_saddle": "C–H 1.48 Å", "log10_prefactor": 13.6}, {"step": "C2H4* → C2H4(g)", "values": "as above"}, {"step": "C2H4* → 2 CH2*", "rev-vdW-DF2": [0.34, 1.45, -1.7, 0.9, 2.8], "r²SCAN+rVV10": [0.27, 1.45, -1.7, 0.9, 2.8], "optB88-vdW": [0.41, 1.52, -2.4, 0.4, 2.3], "RPBE": [0.42, 1.54, -2.6, 0.2, 2.1], "bonds_at_the_saddle": "C–C 2.07 Å", "log10_prefactor": 13.7}], "acac*": [{"step": "acac* → CH3C(O)CC(CH3)O* + H*", "rev-vdW-DF2": [-0.39, 0.5, 9.4, 10.2, 10.7], "r²SCAN+rVV10": [-0.48, 0.52, 9.2, 10.0, 10.5], "optB88-vdW": [-0.36, 0.51, 9.2, 10.0, 10.6], "RPBE": [-0.46, 0.32, 11.2, 11.7, 12.0], "bonds_at_the_saddle": "C–H 1.48 Å", "log10_prefactor": 14.5}, {"step": "acac* → CH3C(CH)O* + CH3CO*", "rev-vdW-DF2": [-0.71, 0.39, 9.1, 9.8, 10.3], "r²SCAN+rVV10": [-0.8, 0.41, 9.0, 9.7, 10.2], "optB88-vdW": [-0.7, 0.37, 9.3, 10.0, 10.4], "RPBE": [-0.94, 0.36, 9.5, 10.1, 10.6], "bonds_at_the_saddle": "C–C 2.10 Å", "log10_prefactor": 13.2}]}, "the_precursor_alone": {"about": "One dose and purge of the precursor on the clean face at 400 °C, in rev-vdW-DF2's simulation.", "gases_given_off_less_taken_up_per_nm2": {"H2(g)": 7.9, "CO(g)": 3.4, "Ir(C2H4)2(acac)(g)": -1.8, "C2H4(g)": 1.7, "C2H2(g)": 1.2, "Hacac(g)": 0.11, "CH2CO(g)": 0.0063}, "left_on_each_nm2": {"C*": 3.2, "CH*": 1.2, "C2*": 0.9, "CHC*": 0.27}, "one_of_its_routes": "Ir(C2H4)2(acac)(g) → Ir(s) + 2 C2H4(g) + 2 CO(g) + 5/2 H2(g) + 2 CH* + C*", "steps": [{"step": "Ir(C2H4)2(acac)(g) → Ir(C2H4)2(acac)*", "values": "as above"}, {"step": "Ir(C2H4)2(acac)* → Ir(CH3C(O)CC(CH3)O)(C2H4)2* + H*", "values": "as above"}, {"step": "Ir(CH3C(O)CC(CH3)O)(C2H4)2* → Ir(C2H4)2* + CH3C(O)CC(CH3)O*", "values": "as above"}, {"step": "CH3C(O)CC(CH3)O* → CH3C(C)O* + CH3CO*", "values": "as above"}, {"step": "Ir(C2H4)2* → Ir(C2H4)* + C2H4*", "values": "as above"}, {"step": "CH3C(C)O* → CH3CO* + C*", "values": "as above"}, {"step": "Ir(C2H4)* → Ir* + C2H4*", "values": "as above"}, {"step": "CH3CO* → CH2CO* + H*", "times": "2", "values": "as above"}, {"step": "CH2CO* → CHCO* + H*", "times": "2", "values": "as above"}, {"step": "CHCO* → CO* + CH*", "times": "2", "values": "as above"}, {"step": "C2H4* → C2H4(g)", "times": "2", "values": "as above"}, {"step": "CO* → CO(g)", "times": "2", "values": "as above"}, {"step": "2 H* → H2*", "times": "5/2", "values": "as above"}, {"step": "H2* → H2(g)", "times": "5/2", "values": "as above"}, {"step": "Ir* → Ir(s)", "values": "as above"}]}, "by_thermodynamics": {"about": "Each reactant's most favourable overall reaction by itself or with the film, whatever its rate, among the calculated solids and this network's gases, by rev-vdW-DF2's free energy at 300 °C.", "Ir(C2H4)2(acac)": {"reaction": "Ir(C2H4)2(acac)(g) → Ir(s) + 17/4 C(s) + CO2(g) + 15/4 CH4(g)", "electronic energy, and free energy at 200, 300 and 400 °C with each gas at 1 bar, in eV": {"rev-vdW-DF2": [-4.35, -6.82, -7.28, -7.73], "r²SCAN+rVV10": [-4.37, -6.84, -7.31, -7.76], "optB88-vdW": [-4.28, -6.75, -7.21, -7.66], "RPBE": [-4.21, -6.68, -7.14, -7.59]}, "agreement": "The functionals agree on the sign at 300 °C, where they differ by up to 0.17 eV, or 2% of its mean size."}, "SiH4": {"reaction": "3 Ir(s) + SiH4(g) → Ir3Si(s) + 2 H2(g)", "electronic energy, and free energy at 200, 300 and 400 °C with each gas at 1 bar, in eV": {"rev-vdW-DF2": [-1.64, -2.15, -2.25, -2.35], "r²SCAN+rVV10": [-1.76, -2.28, -2.37, -2.47], "optB88-vdW": [-1.45, -1.97, -2.06, -2.16], "RPBE": [-1.46, -1.98, -2.08, -2.18]}, "agreement": "The functionals agree on the sign at 300 °C, where they differ by up to 0.31 eV, or 14% of its mean size."}}, "decomposition_in_the_gas": {"method": "Single points in Gaussian bases in our DFT code, on PBE0-D3(BJ) structures, for the single steps that a search with the learned potential OrbMol-v2 found likeliest. Saddles have transition-state theory's rates, and bonds that break without one a ceiling, from rejoining at every collision. The rates are for 10 Pa of the vapour in 100 Pa of N2, and are forward ones alone, so less is lost where the products rejoin. Surfaces, chains and routes of several steps aren't counted, and can be far faster. Against 5 measured rates of silanes' and aluminium alkyls' eliminations at high pressure, the rates were off by a mean factor of 18.1 in ωB97M-V, 19.8 in PBE0-D3(BJ) and 86.0 in r²SCAN-D4. As free-energy barriers, in ωB97M-V, 8 differences between them of over 0.2 eV (0.68 on average) were 29% off, and 100% had the right sign. So ωB97M-V missed our pass mark (tenfold, with differences under 50% off and 85% right in sign). No transition metal's rate was checked, nor the slowing at low pressure. These rates aren't in the simulation.", "Ir(C2H4)2(acac)": {"no_result": "It isn't given here."}, "SiH4": {"fastest_at_400_°C": "SiH4 → SiH2 + H2", "doubts": ["This molecule is one of the check's. At 837 °C and high pressure, ωB97M-V's rate for single molecules is 7.4 times too slow."], "log10 of the calculated channels' forward rate per second at 200, 300 and 400 °C": {"ωB97M-V": [-13.9, -9.4, -6.3], "PBE0-D3(BJ)": [-14.8, -10.2, -6.9], "r²SCAN-D4": [-15.2, -10.5, -7.2], "ωB97M(2)": [-14.9, -10.2, -7.0], "CCSD(T)": [-14.4, -9.8, -6.7]}}}}, "simulated_growth": {"about": "Simulated every 25 °C. Growth is the metal's atoms a nm² in the last cycle, and counts from 0.15. It's unlimited, as in chemical vapour deposition, if it's over 30 or if a dose of the precursor by itself still deposits over a quarter as much after 200 to 1,900 s of it, on the shared steps, which lack any traps or routes that this cycle's add. That deposit may then still be changing, by tenfold or more. What one reactant deposits otherwise is named at about that share, and etching is a net loss of the metal. Such rates assume an endless supply of gas. Self-limited growth needn't be saturated, since the cycle may clear the residues that stop a reactant by itself. A window is where growth is self-limited, the metal's share of the deposit is within 9 at.% of the film's, the precursor doesn't go on depositing with its residues, and no foreign solid is named. One is named only if it's favoured at the end of every dose (in unlimited growth, of the precursor's), among the elements and the incomplete set of compounds, nearly all binary, that were calculated. The face also has to hold over one atom a nm² of each of its foreign elements, even if only in whole ligands, so a solid may be favoured within a window too. Of several, the one that gains most for each of its atoms is named, though another may be more stable. All four functionals put every checked deposition from a halide, a carbonyl or RuO4 too far uphill, by about half of its enthalpy's mean size, so a lack of growth, or etching, may be false even where they agree.", "doubt": "The precursor's carbon has no sink in the model's main runs, so any that stays shuts the face, and limits the growth by assumption. A lack of deposition by the precursor alone, or a window's upper end, is therefore no sign that it's stable. In the other limit, if its carbon can also become graphite with no barrier, which may be too easy, the precursor alone first goes on depositing at 150 °C in rev-vdW-DF2. Only bare C atoms and chains become graphite, so any other fragments can jam the face, and delay that by over 100 K.", "rev-vdW-DF2": {"outcomes": {"50 to 325 °C": "no growth of Ir, with solid Si favoured", "350 to 650 °C": "unlimited growth, with solid Si favoured"}, "°C": [100, 150, 200, 250, 300, 350, 400], "Ir in a cycle": [0, 0, 0, 0.0083, 0.066, 0.26, 0.45], "Ir from the precursor alone, with no sink for its carbon": [0.024, 0, 0, 0, 0.037, 0.18, 0.4], "Ir from the precursor alone, if its residues can form solids, and its carbon graphite, with no barrier": [0.028, 0.17, 2.0, 25, 220, 1400, 6400], "C left in broken ligands by its first dose": [9.4, 9.5, 10, 11, 9.8, 8.1, 6.7], "at_325_°C_where_the_cycles_give_no_growth": {"left_on_each_nm2": {"Si*": 17, "CH*": 4.3, "C*": 1.4, "CHC*": 0.65}, "most_limiting_step": "C2H2* → C2H2(g), in the dose and purge of SiH4. Its barrier on the bare face is 3.06 eV. Made ten times faster both ways, it raises the growth a few cycles later from 0.15 to 0.52, the most of 20 tried that pile up no residue. Over the last 20 of 200 more cycles the mean growth is 0.52 with that haste, and 0.15 without."}}, "r²SCAN+rVV10": {"outcomes": {"50 to 325 °C": "no growth of Ir, with solid Si favoured", "350 to 650 °C": "unlimited growth, with solid Si favoured"}, "°C": [100, 150, 200, 250, 300, 350, 400], "Ir in a cycle": [0, 0, 0, 0, 0.034, 0.17, 0.49], "Ir from the precursor alone, with no sink for its carbon": [0.016, 0, 0, 0, 0.021, 0.11, 0.4], "Ir from the precursor alone, if its residues can form solids, and its carbon graphite, with no barrier": [0.017, 0.031, 0.45, 4.9, 44, 300, 1600], "C left in broken ligands by its first dose": [11, 11, 11, 9.8, 10, 9.6, 8.7], "at_325_°C_where_the_cycles_give_no_growth": {"left_on_each_nm2": {"Si*": 17, "CH*": 7.0, "CHC*": 0.74, "C*": 0.39}, "most_limiting_step": "C2H2* → C2H2(g), in the dose and purge of SiH4. Its barrier on the bare face is 3.38 eV. Made ten times faster both ways, it raises the growth a few cycles later from 0.083 to 0.23, the most of 20 tried that pile up no residue. Over the last 20 of 200 more cycles the mean growth is 0.23 with that haste, and 0.083 without."}}, "optB88-vdW": {"outcomes": {"50 to 275 °C": "no growth of Ir, with solid Si favoured", "300 to 650 °C": "unlimited growth, with solid Si favoured"}, "°C": [100, 150, 200, 250, 300, 350, 400], "Ir in a cycle": [0.0095, 0, 0, 0.016, 0.22, 1.1, 2.3], "Ir from the precursor alone, with no sink for its carbon": [0.018, 0, 0, 0.006, 0.094, 0.7, 2.2], "Ir from the precursor alone, if its residues can form solids, and its carbon graphite, with no barrier": [0.018, 0.24, 2.7, 32, 280, 1700, 7500], "still_changing_in_the_last_cycle": "100 °C", "C left in broken ligands by its first dose": [9.1, 9.1, 13, 14, 14, 10, 5.5], "at_275_°C_where_the_cycles_give_no_growth": {"left_on_each_nm2": {"Si*": 17, "CH3C(C)O*": 3.4, "CH*": 2.2, "CH2C*": 0.22}, "most_limiting_step": "C2H2* → C2H2(g), in the dose and purge of SiH4. Its barrier on the bare face is 2.89 eV. Made ten times faster both ways, it raises the growth a few cycles later from 0.067 to 0.2, the most of 16 tried that pile up no residue. Over the last 20 of 200 more cycles the mean growth is 0.2 with that haste, and 0.067 without."}}, "RPBE": {"outcomes": {"50 to 150 °C": "no growth of Ir, with solid Ir3Si5 favoured", "175 to 650 °C": "no growth of Ir, with solid Si favoured"}, "°C": [100, 150, 200, 250, 300, 350, 400], "Ir in a cycle": [0, 0, 0, 0, 0, 0, 0], "Ir from the precursor alone, with no sink for its carbon": [0, 0, 0, 0, 0, 0, 0], "Ir from the precursor alone, if its residues can form solids, and its carbon graphite, with no barrier": [0, 0, 0, 0, 0, 0, 0], "C left in broken ligands by its first dose": [0, 0, 0, 0, 0, 0, 0], "at_400_°C_where_the_cycles_give_no_growth": {"left_on_each_nm2": {"Si*": 17}, "most_limiting_step": "Ir(C2H4)2(acac)* → Ir(C2H4)2* + acac*, in the dose and purge of Ir(C2H4)2(acac). Its barrier on the bare face is 0.32 eV. Made ten times faster both ways, it raises the growth a few cycles later from 4.4e-07 to 2.7e-06, the most of 17 tried that pile up no residue. Over the last 20 of 200 more cycles the mean growth is 2.7e-06 with that haste, and 4.4e-07 without."}}, "rev-vdW-DF2, if every adsorbate crowds every other": {"50 to 100 °C": "no growth of Ir, with solid IrSi favoured", "125 to 325 °C": "no growth of Ir, with solid C favoured", "350 to 650 °C": "no growth of Ir, with solid IrSi favoured"}}, "one_simulated_cycle": {"about": "Cycle 100 of rev-vdW-DF2's simulation at 350 °C, on each nm². Only the largest amounts are given.", "doses": [{"dose": "Ir(C2H4)2(acac)", "gases_given_off_less_taken_up": {"C2H4(g)": 0.5, "CO(g)": 0.46, "Ir(C2H4)2(acac)(g)": -0.26, "H2(g)": 0.21, "C2H2(g)": 0.18}, "left_after_its_purge": {"Si*": 17, "CH*": 3.5, "C*": 1.7, "CHC*": 0.62, "C2*": 0.57, "CH2C*": 0.086}}, {"dose": "SiH4", "gases_given_off_less_taken_up": {"H2(g)": 0.34, "C2H2(g)": 0.24, "CO(g)": 0.062}, "left_after_its_purge": {"Si*": 17, "CH*": 2.7, "C*": 2.3, "C2*": 0.68, "CHC*": 0.51}}]}, "simulated_window_up_to_400_°C": {"rev-vdW-DF2": "none", "r²SCAN+rVV10": "none", "optB88-vdW": "none", "RPBE": "none", "agreement": "No functional has one.", "rev-vdW-DF2, if every adsorbate crowds every other": "none"}}